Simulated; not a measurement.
{"formula": "La2Pt3Ga5", "space_group": "Ibam", "property": "relaxed structure and formation energy", "method": {"name": "r²SCAN", "program": "our DFT code", "known_error": "On alloys and other crystals with few anions or none in our tests, it missed measured formation enthalpies by 0.05 eV per atom and volumes by 1.5% on average. Its competing phases and elements may have used any of our builds. Put on one zero, their energies agreed within 0.13 meV per atom in nine of ten, but about one magnetic run in fifty ended in another state."}, "notes": ["A learned potential took the relaxation's first steps, and DFT finished it. No distortion of lower symmetry was looked for, except any that an order of spins or orbitals brings, so the crystal may be unstable against one.", "The values with spin–orbit coupling rest on a further run, with no atom moved. All the others leave it out. In our tests on six compounds, our DFT code and VASP differed by 0.01 eV per atom on average in the coupling's effect on the formation energy.", "The hull is built from a list of measured and predicted phases of these elements, in the same method. Most of those were relaxed by a learned potential and then loosely by DFT, which in a few left the potential's cell as it was.", "In our tests the cohesive energies of 22 transition metals missed by 0.4 eV per atom on average, and a compound carries its elements' errors in proportion.", "The states at the Fermi level are averaged over about 0.1 eV.", "A label such as Pt1 counts that element's sites, in the structure's order.", "The formation energy is relative to double hcp La, fcc Pt and α-Ga.", "Our list of phases has no other structure of this formula, so none was compared."], "structure": {"cell": {"a": 10.437, "b": 12.624, "c": 5.902}, "sites": [["La", "8j", 0.2273, 0.3672, 0], ["Pt", "4a", 0, 0, 0.25], ["Pt", "8j", 0.1079, 0.6402, 0], ["Ga", "4b", 0.5, 0, 0.25], ["Ga", "8g", 0, 0.2191, 0.25], ["Ga", "8j", 0.1549, 0.1043, 0]], "relaxed_in": "r²SCAN", "before_relaxation": {"source": "a calculated one from the Alexandria database", "space_group": "Ibam", "cell": {"a": 10.496, "b": 12.72, "c": 5.934}, "sites": [["La", "8j", 0.2264, 0.3658, 0], ["Pt", "4a", 0, 0, 0.25], ["Pt", "8j", 0.1071, 0.6412, 0], ["Ga", "4b", 0.5, 0, 0.25], ["Ga", "8g", 0, 0.2173, 0.25], ["Ga", "8j", 0.1573, 0.1023, 0]]}}, "values": {"formation_energy_eV_per_atom": -1.02, "energy_above_hull_meV_per_atom": 0, "cohesive_energy_eV_per_atom": 4.93, "band_gap_eV": 0.0, "states_at_fermi_level_per_eV_per_atom": 0.5, "unenhanced_sommerfeld_coefficient_mJ_per_K2_per_mol_of_atoms": 1.18, "density_g_per_cm3": 10.35, "volume_Å3_per_atom": 19.44, "magnetic_order": "none", "formation_energy_with_spin_orbit_eV_per_atom": -1.009, "band_gap_with_spin_orbit_eV": 0.0, "states_at_fermi_level_with_spin_orbit_per_eV_per_atom": 0.49, "dimensions_of_bonding": 3, "is_polar": false, "nearest_neighbours_Å": {"Pt–Ga": 2.52, "La–Pt": 3.2}, "neighbours": {"La": "7 Pt at 3.20 to 3.66 Å and 10 Ga at 3.22 to 3.40 Å", "Pt1": "6 Ga (4 at 2.55 and 2 at 2.77 Å), 2 Pt at 2.95 Å and 4 La at 3.62 Å", "Pt2": "5 Ga (1 at 2.52, 2 at 2.56 and 2 at 2.57 Å) and 4 La (2 at 3.20, 1 at 3.34 and 1 at 3.50 Å)", "Ga1": "4 Pt at 2.56 Å, 2 Ga at 2.95 Å and 4 La at 3.26 Å", "Ga2": "3 Pt (2 at 2.57 and 1 at 2.77 Å), 4 Ga (2 at 2.62 and 2 at 2.95 Å) and 4 La (2 at 3.36 and 2 at 3.39 Å)", "Ga3": "3 Pt (1 at 2.52 and 2 at 2.55 Å), 2 Ga at 2.62 Å and 4 La (2 at 3.22, 1 at 3.24 and 1 at 3.40 Å)"}, "lowest_mixture_of_other_formulas": [{"formula": "LaPtGa3", "space_group": "Cmcm", "share_of_atoms": 0.5, "formation_energy_eV_per_atom": -0.922, "structure_is_by_analogy": true}, {"formula": "LaPt2Ga2", "space_group": "P4/nmm", "share_of_atoms": 0.5, "formation_energy_eV_per_atom": -1.074, "structure_is_by_analogy": true}], "energy_above_that_mixture_meV_per_atom": -21}, "notes_on_the_results": {"notes": ["No lower state came from starting with parallel spins."]}, "run_times": {"relaxation_and_ground_state": ["The learned potential PET-MAD, first guess at the structure, which DFT may not use (20 atoms): 14 s on 4 vCPUs (AMD EPYC).", "Our DFT code, r²SCAN single point, 2 runs (20 atoms): 28 s (96 k-points, light settings) and 34 s (24 k-points, spin-polarised) on 4 vCPUs (Intel Xeon).", "Our DFT code, r²SCAN single point, 3 runs (20 atoms): from 24 s (96 k-points, spin-polarised, light settings) to 35 s (288 k-points) on 16 vCPUs (Intel Xeon), summing to 86 s.", "Our DFT code, r²SCAN relaxation (20 atoms, 96 k-points, 6 steps): 17 s on 16 vCPUs (AMD EPYC).", "Our DFT code, r²SCAN single point with band energies (20 atoms, 144 k-points, bands at 116 k-points): 23 s on 16 vCPUs (AMD EPYC).", "Our DFT code, r²SCAN single point with density of states (20 atoms, 45 k-points, 360-point k-mesh for the density of states): 11 s on 16 vCPUs (AMD EPYC).", "Our DFT code, r²SCAN+SOC single point with density of states (20 atoms, 45 k-points, 360-point k-mesh for the density of states): 91 s on 16 vCPUs (Intel Xeon).", "Together these used 66 vCPU-minutes."]}}